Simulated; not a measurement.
{"formula": "UHg2", "space_group": "P6/mmm", "property": "relaxed structure and formation energy", "method": {"name": "r²SCAN", "program": "dft", "known_error": "On compounds of Pa to Cm in our tests, with or without rVV10, it missed over 50 measured formation enthalpies by 0.07 to 0.08 eV per atom and 147 volumes by 2.2% on average."}, "notes": ["The values with spin–orbit coupling rest on a further run, with no atom moved and the spins started along c. All the others leave it out. With Pa to Cm we haven't tested the coupling's effect on the formation energy, which can differ much between functionals.", "The hull is built from a list of measured and predicted phases of these elements, in the same method. Most of those were relaxed by a learned potential and then loosely by DFT, which in a few left the potential's cell as it was.", "In our tests the cohesive energies of Th to Cm missed by up to 1 eV per atom.", "The states at the Fermi level are averaged over about 0.1 eV.", "Our list of phases has no other structure of this formula, so none was compared.", "A partly filled 5f shell has several states in r²SCAN, and a calculation can end in one that is up to 0.1 eV per atom above the lowest, with another gap and another ranking of the magnetic orders. In our tests, r²SCAN's volumes for metals with moments on uranium ran from 4% too small to 7% too large.", "The moments on uranium are the spins alone, without the orbital moment, which opposes the spin and is usually as large or larger. The real moments on uranium, and their order, may be quite different, and in many such metals they vanish.", "Uranium has no stable isotope, so this crystal is radioactive.", "DFT can miss strong correlation in the 5f bands of uranium, so the real states at the Fermi level may be quite different.", "r²SCAN can give a metal moments that are too large, or that the real one lacks, and can choose the wrong order."], "caution": "Some of these results are doubtful; see the notes after them.", "structure": {"cell": {"a": 5.084, "c": 3.196}, "sites": [["U", "1a", 0, 0, 0], ["Hg", "2d", "1/3", "2/3", 0.5]], "relaxed_in": "r²SCAN", "before_relaxation": {"source": "a measured one from the Crystallography Open Database", "space_group": "P6/mmm", "cell": {"a": 4.976, "c": 3.218}, "sites": [["U", "1a", 0, 0, 0], ["Hg", "2d", "1/3", "2/3", 0.5]]}}, "values": {"formation_energy_eV_per_atom": -0.124, "energy_above_hull_meV_per_atom": 0, "cohesive_energy_eV_per_atom": 2.25, "band_gap_eV": 0.0, "states_at_fermi_level_per_eV_per_atom": 0.47, "unenhanced_sommerfeld_coefficient_mJ_per_K2_per_mol_of_atoms": 1.1, "density_g_per_cm3": 14.84, "volume_Å3_per_atom": 23.85, "magnetic_order": "antiferromagnetic", "kind_of_order_is_decided_in_this_method": true, "net_moment_μB_per_formula_unit": 0.0, "formation_energy_with_spin_orbit_eV_per_atom": -0.158, "band_gap_with_spin_orbit_eV": 0.0, "states_at_fermi_level_with_spin_orbit_per_eV_per_atom": 0.51, "dimensions_of_bonding": 3, "is_polar": false, "nearest_neighbours_Å": {"Hg–Hg": 2.94, "U–U": 3.2}, "neighbours": {"U": "2 U at 3.20 Å and 12 Hg at 3.34 Å", "Hg": "5 Hg (3 at 2.94 and 2 at 3.20 Å) and 6 U at 3.34 Å"}, "lowest_mixture_of_other_formulas": [{"formula": "UHg3", "space_group": "P6_3/mmc", "share_of_atoms": 0.889, "formation_energy_eV_per_atom": -0.093, "structure_is_by_analogy": true}, {"formula": "U", "share_of_atoms": 0.111}], "energy_above_that_mixture_meV_per_atom": -42}, "measured": ["Measured at an unlisted temperature: a = 4.976 Å and c = 3.218 Å (Journal of the Institute of Metals 82, 456, 1954; COD 1523638). The relaxed volume is 3.7% larger.", "The measured magnetic order is antiferromagnetic, by magnetic susceptibility (quoted by Kim and Stewart, arXiv:1401.0043, 2014).", "A real order can be non-collinear, or repeat over a longer distance than any of the few arrangements that are calculated.", "Measured: density 15.29 g/cm³ (hexagonal).", "Measured: formation enthalpy -3.9 kcal/mol.", "Measured: formation enthalpy -0.0564 eV/atom.", "Measured: volume 23.00 Å³/atom (diffraction)."], "notes_on_the_results": {"notes": ["DFT reaches this structure both by itself and after a learned potential has taken the relaxation's first steps. No distortion of lower symmetry was looked for, except any that an order of spins or orbitals brings, so the crystal may be unstable against one.", "The formation energy is relative to α-U and solid Hg.", "In its magnetic order, a distortion strains the crystal by up to 0.8%, which is averaged out in the structure that is given."]}, "run_times": {"relaxation_and_ground_state": ["r²SCAN single point, 21 runs: from 7 s (3 atoms, 832 k-points, light settings) to 89 s (12 atoms, 256 k-points, spin-polarised, light settings) on 4 vCPUs (AMD EPYC), summing to 12 min.", "r²SCAN single point, 6 runs (spin-polarised): from 62 s (12 atoms, 256 k-points, light settings) to 3.3 min (12 atoms, 192 k-points, light settings) on 16 vCPUs (AMD EPYC), summing to 13 min.", "r²SCAN single point, 2 runs (12 atoms, spin-polarised): 9.2 min (300 k-points) and 44 min (1,152 k-points) on 32 vCPUs.", "r²SCAN relaxation, 3 runs (3 atoms, spin-polarised): from 38 s (324 k-points, 5 steps) to 59 s (768 k-points, 4 steps) on 4 vCPUs (AMD EPYC), summing to 2.6 min.", "r²SCAN relaxation, 11 runs (spin-polarised): from 23 s (6 atoms, 288 k-points, 2 steps) to 36 min (12 atoms, 1,152 k-points, 6 steps) on 16 vCPUs (AMD EPYC), summing to 85 min.", "r²SCAN relaxation (12 atoms, 1,152 k-points, spin-polarised, 5 steps): 1.9 h on 32 vCPUs (Intel Xeon).", "r²SCAN single point, with its SCF unconverged (12 atoms, 300 k-points, spin-polarised): 5.5 min on 16 vCPUs (AMD EPYC).", "r²SCAN relaxation, with its SCF unconverged, 2 runs (12 atoms, spin-polarised): 3.2 min (147 k-points) and 18 min (1,152 k-points) on 16 vCPUs (AMD EPYC).", "r²SCAN single point with band energies (12 atoms, 300 k-points, bands at 216 k-points, spin-polarised): 8.2 min on 32 vCPUs (AMD EPYC).", "r²SCAN single point with density of states (12 atoms, 75 k-points, 600-point k-mesh for the density of states, spin-polarised): 4.7 min on 16 vCPUs (AMD EPYC).", "r²SCAN+SOC single point with density of states (12 atoms, 75 k-points, 600-point k-mesh for the density of states): 54 min on 16 vCPUs (AMD EPYC).", "Together these used 144 vCPU-hours."]}}